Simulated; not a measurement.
{"formula": "Cr2GeC", "space_group": "P6_3/mmc", "property": "the elastic constants, and the bulk, shear and Young's moduli", "method": {"name": "small strains, starting from the crystal as relaxed in PBE+D3", "program": "our DFT code", "run_in": "PBE+D3", "as_run": ["Our DFT code strained the relaxed crystal, in PBE+D3."], "in_general": "The cell is strained slightly along each independent direction, its atoms are relaxed, and the elastic constants are read from the stresses, in the ground state's own method and magnetic order. The moduli are Hill's means for a dense polycrystal at 0 K. They say how a perfect crystal gives at first, and nothing of when it yields or breaks. Our DFT code, VASP or ABINIT gives the forces and stresses, and our own scripts fit the constants to them. Outside our DFT code they also relax the atoms, and they correct VASP's stress for its cutoff."}, "notes": ["Our DFT code strained the relaxed crystal, in PBE+D3."], "values": {"bulk_modulus_in_GPa": 204, "shear_modulus_in_GPa": 97, "Young's_modulus_in_GPa": 251}, "structure": {"cell": {"a": 2.914, "c": 11.901}, "sites": [["Cr", "4f", "1/3", "2/3", 0.5865], ["Ge", "2c", "1/3", "2/3", 0.25], ["C", "2a", 0, 0, 0]], "relaxed_in": "PBE+D3", "starting_structure": "a calculated one from the Materials Project"}, "notes_on_the_results": {"notes": ["Elastic constants in GPa (atoms relaxed under strains of about 2%, x along a and y in the plane of a and b, averaged over magnetic domains): C₁₁ = 310, C₁₂ = 138, C₁₃ = 145, C₃₃ = 366, C₄₄ = 108.", "A polycrystal, by Hill's mean: bulk modulus 204 GPa, shear modulus 97.1 GPa, Young's modulus 251 GPa, Poisson's ratio 0.29."]}, "run_times": {"this_calculation": ["Our DFT code, PBE+D3 relaxation in a fixed cell for the elastic constants, 7 runs (16 atoms, 1,716 k-points, spin-polarised): from 30 s (1 step) to 9.2 min (3 steps) on 16 vCPUs, summing to 26 min."]}}